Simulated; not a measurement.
{"formula": "Sr2Ir4GaSi3", "space_group": "P-4m2", "property": "orbital make-up of the electronic states", "method": {"name": "r²SCAN, with Löwdin's projections of the states", "program": "our DFT code", "known_error": "In our tests on 61 crystals, our DFT code and VASP agreed within 0.05 eV on a centre and 1 point on a share nine times in ten, but another choice of orbitals often changes a share by 10 to 60% of itself, and typically moves a centre by 0.1 eV, or by 0.3 for an early metal's d and 0.7 for a metal's p."}, "notes": ["Our DFT code projects the states on free atoms' orbitals, made orthogonal by Löwdin's method, and our own script averages over energy, so counts and shares are approximate.", "A shell's centre is the mean energy of the middle 80% of its filled states, over all its element's atoms, and its marks are the means around their 10% and 90% points. Its count includes its share of the bonds, so a formally empty shell has one too.", "Energies are from the Fermi level, and states are counted down to −12 eV, or −17 for Ga 4s, Ga 4p and Si 3p. A shell may have gaps between its marks, so its centre is a mean and needn't be a level. Weight in a distant band can pull a mark far out, and the centre too.", "Densities of states are of both spins, and are converged to about 5%, except beside narrow peaks and in dips. Those at the Fermi level are averaged over about 0.1 eV, so beside a steep edge they take in its tail.", "The rest of the states lies in shells that aren't named, such as most elements' outer s, or in no orbital, as between the atoms. Most metals' empty p shells aren't projected on, so their neighbours' counts and shares take in part of that weight.", "The empty d shell of Sr is projected on for the shares, and not for the counts.", "The d shell of Sr is wide enough to take in part of the neighbours' states, so its weight at the Fermi level can be too high.", "These states are calculated without spin–orbit coupling, which would split Ir 5d."], "structure": {"cell": {"a": 4.196, "c": 10.122}, "sites": [["Sr", "2g", 0, 0.5, 0.2504], ["Ir", "1a", 0, 0, 0], ["Ir", "1b", 0.5, 0.5, 0], ["Ir", "2g", 0, 0.5, 0.6319], ["Ga", "1c", 0.5, 0.5, 0.5], ["Si", "1d", 0, 0, 0.5], ["Si", "2g", 0, 0.5, 0.8783]], "relaxed_in": "r²SCAN", "starting_structure": "a calculated one from the Alexandria database"}, "values": {"filled_shells": {"Ir 5d": {"electrons_per_atom": 8.2, "centre_eV": -3.2, "lower_mark_eV": -5.6, "upper_mark_eV": -1.6}, "Ga 4s": {"electrons_per_atom": 1.2, "centre_eV": -7.1, "lower_mark_eV": -9.9, "upper_mark_eV": -2.2}, "Ga 4p": {"electrons_per_atom": 2.1, "centre_eV": -4.0, "lower_mark_eV": -8.5, "upper_mark_eV": -0.7}, "Si 3p": {"electrons_per_atom": 2.9, "centre_eV": -4.15, "lower_mark_eV": -6.5, "upper_mark_eV": -1.0}}, "states_at_the_fermi_level_per_eV_per_atom": 0.38, "mean_states_per_eV_per_atom_in_ranges_from_the_fermi_level": {"−1.5 to 0 eV": 0.37, "−0.3 to 0 eV": 0.36, "0 to 0.3 eV": 0.41, "0 to 1.5 eV": 0.47}, "shares_at_the_fermi_level_percent": {"Ir 5d": 36, "Si 3p": 23, "Sr 4d": 17, "Ga 4p": 9, "Ga 4s": 2, "the rest": 14}, "states_at_the_fermi_level_per_eV_per_atom_of_its_element": {"Sr 4d": 0.32, "Ir 5d": 0.34, "Ga 4s": 0.062, "Ga 4p": 0.34, "Si 3p": 0.28}}, "ground_state": {"method": "r²SCAN", "program": "our DFT code", "energy_above_hull_meV_per_atom": 53, "magnetic_order": "none"}, "notes_on_the_results": {"notes": ["Within 1.5 eV of the Fermi level the density of states, per eV and atom and averaged over about 0.1 eV, is highest (0.64) at the lower end of that range. Within 1.5 eV of the Fermi level it is lowest (0.32) at −0.45 eV."]}, "run_times": {"this_property": ["Our DFT code, r²SCAN single point with density of states, 2 runs (10 atoms, 324 k-points, 1,792-point k-mesh for the density of states): 28 to 33 s each on 16 vCPUs (AMD EPYC).", "Of these, the runs added for the analysis of the shells (methods run: r²SCAN) used 7.5 vCPU-minutes.", "Of these, the runs added for the analysis of the Fermi level (methods run: r²SCAN) used 8.8 vCPU-minutes.", "A calculation may also rest on runs that weren't added for it."]}}